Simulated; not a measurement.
{"formula": "Na2PbO2", "space_group": "Pbcn", "property": "electric field gradients and quadrupole couplings", "method": {"name": "r²SCAN", "program": "dft", "known_error": "In our tests on 74 crystals, 83 quadrupole couplings of various elements lay typically 10% from the measured ones, and within 25% four times in five, though small ones can be far off."}, "notes": ["The gradients are for atoms at rest. Vzz is the tensor's principal value of largest size. A coupling is the size of eQVzz/h, for the isotope's tabulated quadrupole moment Q (Stone, IAEA, INDC(NDS)-0833, 2021). A site's number counts its element's sites in the structure's order.", "Spin–orbit coupling is left out, which can move the gradients at and beside Pb. In our tests it moved some heavy elements' by next to nothing, and Bi's in Bi₂Se₃ by over half.", "We haven't compared a gradient at Pb with measurement, so the known error doesn't cover it.", "The remaining notes are on the crystal's structure and ground state.", "The gap in r²SCAN is typically 20 to 30% too narrow, by our tests."], "caution": "The crystal's structure or ground state is in some doubt; see the notes after the results.", "structure": {"cell": {"a": 16.845, "b": 6.886, "c": 5.947}, "sites": [["Na", "4c", 0, 0.1217, 0.25], ["Na", "4c", 0, 0.6275, 0.25], ["Na", "8d", 0.1351, 0.3724, 0.083], ["Pb", "8d", 0.1622, 0.1359, 0.5673], ["O", "8d", 0.0857, 0.3535, 0.4358], ["O", "8d", 0.0965, 0.1021, 0.8898]], "relaxed_in": "r²SCAN", "starting_structure": "a calculated one from the Materials Project"}, "values": {"sites": {"Na1": {"Vzz_1e21_V_per_m2": 1.63, "asymmetry": 0.59, "Vzz_axis": "at 85° to its shortest bond (to O)", "isotope": "23Na", "quadrupole_coupling_size_MHz": 4.11, "highest_NQR_line_MHz": 2.17}, "Na2": {"Vzz_1e21_V_per_m2": -1.81, "asymmetry": 0.32, "Vzz_axis": "towards a neighbouring O", "isotope": "23Na", "quadrupole_coupling_size_MHz": 4.56, "highest_NQR_line_MHz": 2.32}, "Na3": {"Vzz_1e21_V_per_m2": 2.08, "asymmetry": 0.16, "Vzz_axis": "at 71° to its shortest bond (to O)", "isotope": "23Na", "quadrupole_coupling_size_MHz": 5.22, "highest_NQR_line_MHz": 2.62}, "Pb": {"Vzz_1e21_V_per_m2": -42.8, "asymmetry": 0.34}, "O1": {"Vzz_1e21_V_per_m2": 7.08, "asymmetry": 0.07, "isotope": "17O", "quadrupole_coupling_size_MHz": 4.38, "highest_NQR_line_MHz": 1.31}, "O2": {"Vzz_1e21_V_per_m2": -5.6, "asymmetry": 0.71, "isotope": "17O", "quadrupole_coupling_size_MHz": 3.46, "highest_NQR_line_MHz": 0.961}}}, "ground_state": {"method": "r²SCAN", "program": "dft", "energy_above_hull_meV_per_atom": 0, "magnetic_order": "none"}, "notes_on_the_results": {"notes": ["The remaining notes are on the crystal's structure and ground state.", "Learned potentials relaxed some other structures of this formula and put them higher, and DFT didn't calculate them, so one may still be lower."]}, "run_times": {"this_property": ["r²SCAN single point with electric field gradients (40 atoms, 60 k-points): 21 s on 16 vCPUs (AMD EPYC)."]}}